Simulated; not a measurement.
{"formula": "ZnNiF4", "space_group": "P-1", "property": "magnetic ground state among collinear orders", "method": {"name": "r²SCAN+U (U = 2.4 eV on Ni)", "program": "dft", "known_error": "On oxides and halides with a U in our tests, it told rightly whether a magnet has a net moment or is an antiferromagnet in 158 of 184, missed measured ordered moments by 0.3 μB on average, and gave an order to 10 of 11 that really have none. Its competing phases and elements may have used any of our builds. Put on one zero, their energies agreed within 0.13 meV per atom in nine of ten, but about one magnetic run in fifty ended in another state."}, "notes": ["The moments are spins alone, and a site's is that within a sphere whose radius is about 0.4 of its atom's shortest bond.", "A label such as Ni1 counts that element's sites, in the structure's order.", "In our tests on five chlorides and bromides, the gap in r²SCAN with a U was up to 1.5 eV too narrow. We have tested no fluoride, whose gap may be several eV too narrow."], "caution": "Some of these results are doubtful; see the notes after them.", "values": {"magnetic_order": "antiferromagnetic", "kind_of_order_is_decided_in_this_method": true, "net_moment_μB_per_formula_unit": 0.0, "site_moments_μB": {"Ni1": [1.73, -1.73], "Ni2": [1.73, -1.73]}, "list_of_orders": [{"order": "the ground state's order (spins opposed in all of the Ni1–Ni2 pairs at 3.67 Å, none of the Ni1–Ni1 pairs at 4.91 Å and none of the Ni1–Ni2 pairs at 5.17 Å)", "energy_meV_per_magnetic_atom": -4.5}, {"order": "spins opposed in half of the Ni1–Ni2 pairs at 3.67 Å, all of the Ni1–Ni1 pairs at 4.91 Å and none of the Ni1–Ni2 pairs at 5.17 Å", "energy_meV_per_magnetic_atom": -4.3}, {"order": "spins opposed in all of the Ni1–Ni2 pairs at 3.67 Å, none of the Ni1–Ni1 pairs at 4.91 Å and all of the Ni1–Ni2 pairs at 5.17 Å", "energy_meV_per_magnetic_atom": -4.2}, {"order": "parallel spins", "energy_meV_per_magnetic_atom": 0}]}, "structure": {"cell": {"a": 4.914, "b": 5.459, "c": 5.611, "alpha": 71.86, "beta": 71.67, "gamma": 90.05}, "sites": [["Zn", "2i", 0.2469, 0.682, 0.5204], ["Ni", "1a", 0, 0, 0], ["Ni", "1e", 0.5, 0.5, 0], ["F", "2i", 0.1754, 0.4412, 0.3162], ["F", "2i", 0.1882, 0.9725, 0.2565], ["F", "2i", 0.2881, 0.786, 0.8165], ["F", "2i", 0.331, 0.3274, 0.7678]], "relaxed_in": "r²SCAN+U (U = 2.4 eV on Ni)", "starting_structure": "a calculated one from the Alexandria database"}, "ground_state": {"method": "r²SCAN+U", "program": "dft", "energy_above_hull_meV_per_atom": 93}, "notes_on_the_results": {"notes": ["By their coarse meshes of k-points, the list's energies can be several meV off.", "Spins are opposed in all of the Ni1–Ni2 pairs at 3.67 Å and in none of the Ni1–Ni1 pairs at 4.91 Å.", "This is the lowest state found from 13 collinear starts. The list's distances and energies, per Ni, are from rougher runs with fewer k-points, on the structure relaxed from parallel spins. With the full k-points, and relaxed only where that promised a gain, this state lies 4.5 meV per Ni below parallel spins. Relaxing this order promised next to no gain, so its structure is the one to which the parallel start relaxed. The list leaves out further states, from −4.0 up."]}}